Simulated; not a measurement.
{"subject": "Diffusion of one Pd adatom on one layer of pseudomorphic Pd on Cu(111)", "series": ["Adatoms on one layer of pseudomorphic Pd on Cu(111), in which the adatom changes", "Pd adatoms on Cu(111), with a pseudomorphic cap beneath them, in which the cap changes"], "substrate": "The cell has Cu₄₈Pd₁₆ and one adatom, in 10.07 × 10.07 Å at 60°, and is 21.7 Å high. It was cut from the fcc crystal (a = 3.561 Å in r²SCAN+rVV10), with close-packed rows along x, and its lowest 32 atoms are held. The added element's arrangement is a chosen model, begun on the sites that continue the metal's own stacking, and wasn't compared with others, such as mixed, clustered or misfitted ones. The clean slab was relaxed in each semilocal method, also from one random shake, which found nothing lower by over 0.02 eV. No other reconstruction was tried, whatever the real face does.", "method": {"r²SCAN+rVV10": "Plane-wave PAW in the DFT code, with a cutoff of 450 eV (the middle of a smooth one), 3 × 3 k-points centred on Γ, Gaussian smearing of 0.15 eV extrapolated to zero, and a dipole correction. Sites and saddles were run without spin, unless a test of each found a lower magnetic state. Each site and saddle is converged to 0.03 eV/Å on DFT's own forces, and each saddle's DFT curvature along its path is negative or nearly zero, unless a doubt says otherwise. Forces had an SCF tolerance of 1e-6 eV an atom, which is looser than the default. Each energy had the default, and the program's search for lower electronic states.", "PBEsol": "Converged in the same way at its own lattice constant (+0.1%), with a cutoff of 420 eV. r²SCAN+rVV10's points didn't give its barriers, so it had a search of its own, from those paths.", "RPBE": "Converged in the same way at its own lattice constant (+3.2%), with a cutoff of 420 eV. r²SCAN+rVV10's points didn't give its barriers, so it had a search of its own, from those paths.", "search": "The learned potential PET-MAD-S v1.6.0, corrected to this case's 51 r²SCAN+rVV10 points, proposed the structures. From 6 unlike places it found 8 sites and traced 11 paths between sites, and 6 exchanges with one surface atom, of which DFT followed the lowest if it came within about 0.6 eV of the hops. Every energy here is DFT's, but which sites a saddle joins, and the stability of each point in other directions, rest on that corrected potential.", "left_out": "The energies have no zero-point or thermal part, and no spin–orbit coupling. The cell is neutral, and the surface has no defects but those named."}, "known_errors": ["No measurement on a strained, capped, alloyed or partly covered metal was compared. Against 87 measured barriers on flat faces, mostly of metals, r²SCAN+rVV10's median error is 26% (0.08 eV), more often too high than too low, which misses our mark of 20%. Between cases that share an adatom or a substrate and differ by over 0.1 eV, it has the right order in 169 of 186 pairs, with a mean error of 47% of the mean difference. The measurements have errors too, and those of different laboratories sometimes differ severalfold. On the 67 that all three have, the median errors are 25% in r²SCAN+rVV10, 26% in PBEsol and 19% in RPBE.", "Against 26 measured adsorption energies of metal atoms, nearly all on metals, r²SCAN+rVV10's median error is 26% (0.53 eV; always guessing the measured median gives 15%), and it binds too strongly in 21. That misses our mark of 10%.", "A harder search from other starts, begun on another potential, was made for 24 random cases of this sort. It changed none of 31 barriers by over 0.03 eV, and 2 more had a value in only one of the searches. Rearranged structures are only met by chance, and it met one over 0.1 eV below the usual search's lowest in 1 of those cases. In one its lowest site was 1.6 eV (20%) higher.", "In 15 random cases on flat metals, two more layers with a finer k-mesh and more vacuum changed barriers by a mean of 0.01 eV (2% of their mean size) and at most 0.03 eV, and adsorption energies by a mean of 0.04 eV (1% or less of their mean size) and at most 0.14 eV. In 1 case the larger cell gave no barrier. In one more the two cells' lowest sites were unlike structures, 2.8 eV apart.", "In 11 random cases on flat metals, a wider cell changed barriers by a mean of 0.01 eV (3% of their mean size) and at most 0.07 eV, and adsorption energies by a mean of 0.04 eV (1% of their mean size) and at most 0.11 eV. In one more the two cells' lowest sites were unlike structures, 1.1 eV apart."], "meanings": "An adsorption energy is from the clean slab and the free atom, and is negative where the atom binds. A barrier for hopping is the highest saddle on the lowest route that was found from the adatom's lowest site to a copy of it, less that site's energy. A structure counts as rearranged, and not as a site, if an atom of the slab has left its place, or if the adatom lies over 2 Å below where it would touch the slab from above (by covalent radii). In an exchange the adatom takes a surface atom's place, and that atom becomes the adatom. Its barrier also counts from the lowest site.", "doubts": ["Some of these results are doubtful; see the notes after them."], "energies_eV": {"barrier for hopping, in the easiest direction": {"r²SCAN+rVV10": 0.199, "PBEsol": 0.095, "RPBE": 0.056}, "barrier for exchange with a surface atom": {"r²SCAN+rVV10": 0.876}, "adsorption energy": {"r²SCAN+rVV10": -3.226, "PBEsol": -3.032, "RPBE": -1.999}, "adsorption energy in the rearranged structure": {"r²SCAN+rVV10": -3.587}}, "agreement_between_methods": ["The barrier for hopping spans 0.143 eV among these 3 methods, or 123% of their mean size.", "The adsorption energy spans 1.227 eV among these 3 methods, or 45% of their mean size.", "They agree on the sign of each energy that more than one of them gives."], "rates_per_second": {"about": "At 25, 100, 250 and 400 °C, for crossing one copy of that saddle from the site that its barrier counts from, by transition-state theory with no tunnelling or recrossing. The prefactors haven't been checked against measurements, and an error of 0.1 eV in a barrier changes a rate 49-fold at 25 °C and 5.6-fold at 400 °C.", "hopping, in the easiest direction": {"prefactor": "6.2e12, 7.8e12, 1.1e13, 1.4e13 (assumed to be kT/h, so these rates may be tenfold off or more)", "note": "The barrier is under 3 kT from 25 °C in RPBE, and from 100 °C in PBEsol. The motion is then no longer by separate hops, and the rate is only a scale.", "r²SCAN+rVV10": "2.7e9, 1.6e10, 1.3e11, 4.5e11", "PBEsol": "1.5e11, 4.1e11, 1.3e12, 2.7e12", "RPBE": "7.0e11, 1.4e12, 3.1e12, 5.3e12", "fastest_over_slowest": "2.6e2, 85, 24, 12"}, "exchange with a surface atom": {"prefactor": "6.2e12, 7.8e12, 1.1e13, 1.4e13 (assumed to be kT/h, so these rates may be tenfold off or more)", "r²SCAN+rVV10": "9.7e-3, 1.1e1, 4.0e4, 3.9e6"}}, "routes_in_r²SCAN+rVV10": {"barrier for hopping, in the easiest direction": "Routes of this height span the whole plane. On the corrected potential one of them has 8 moves, of 0.3, 0.4, 0.4, 0.3, 0.3, 0.5, 0.5 and 0.3 Å, and advances by (-1.2, -2.2) Å. At its highest saddle it is mostly the surface's atoms that move.", "barrier for exchange with a surface atom": "On the corrected potential the Pd atom that is pushed out ends 2.5 Å from where the adatom was."}, "sites_and_saddles_in_r²SCAN+rVV10": {"lowest site": {"nearest_neighbours_A": "2 Pd at 2.61, 2 Pd at 2.66", "height_over_the_clean_slab's_outermost_atom_A": 2.3, "most_displaced_atom_of_the_slab": "Pd, by 0.88 Å", "adatom's_Bader_charge_e": -0.01, "adatom's_Hirshfeld_moment_muB": 0.0, "change_in_the_work_function_eV": -0.32, "atoms_around_the_adatom_A": "Pd 0.00 0.00 0.00; Pd -1.89 -1.09 -1.42; Pd 1.90 1.10 -1.42; Pd -0.61 1.07 -2.36; Pd 0.62 -1.06 -2.36; Pd -0.65 -3.23 -2.32; Pd -3.12 1.06 -2.32; Pd 3.13 -1.06 -2.31; Pd 0.65 3.24 -2.31"}, "saddle of the hop": {"energy_over_the_lowest_site_eV": 0.199, "nearest_neighbours_A": "1 Pd at 2.55, 1 Pd at 2.70, 1 Pd at 2.72, 1 Pd at 2.80", "height_over_the_clean_slab's_outermost_atom_A": 2.1, "most_displaced_atom_of_the_slab": "Pd, by 1.02 Å, with its neighbours 1 Pd at 2.64, 1 Pd at 2.65, 1 Pd at 2.69, 1 Pd at 2.70, 2 Pd at 2.73, 1 Pd at 2.80 Å", "adatom's_Bader_charge_e": -0.01, "adatom's_Hirshfeld_moment_muB": 0.0, "change_in_the_work_function_eV": -0.3, "adatom's_rough_share_of_the_motion_along_the_path": 0.04, "atoms_around_the_adatom_A": "Pd 0.00 0.00 0.00; Pd 0.86 0.48 -2.35; Pd -1.64 0.47 -2.09; Pd -0.40 -1.73 -2.06; Pd -0.38 2.56 -1.08; Pd 2.09 -1.71 -1.51; Pd 2.07 2.62 -2.10; Pd 3.36 0.43 -2.11; Pd -2.93 -1.74 -2.12"}, "saddle of the exchange": {"energy_over_the_lowest_site_eV": 0.876, "nearest_neighbours_A": "1 Pd at 2.52, 2 Pd at 2.59", "height_over_the_clean_slab's_outermost_atom_A": 2.12, "most_displaced_atom_of_the_slab": "Pd, by 2.13 Å, with its neighbours 1 Pd at 2.52, 2 Pd at 2.61, 2 Pd at 2.75 Å", "adatom's_Bader_charge_e": -0.01, "adatom's_Hirshfeld_moment_muB": 0.0, "change_in_the_work_function_eV": -0.33, "adatom's_rough_share_of_the_motion_along_the_path": 0.4, "atoms_around_the_adatom_A": "Pd 0.00 0.00 0.00; Pd 2.18 -1.26 -0.19; Pd -0.97 -0.90 -2.23; Pd 0.30 1.29 -2.23; Pd 0.14 -2.88 -1.04; Pd 2.57 1.32 -1.04; Pd -2.33 1.35 -2.15"}, "other site 1": {"energy_over_the_lowest_site_eV": 0.026, "nearest_neighbours_A": "2 Pd at 2.60, 1 Pd at 2.71, 1 Pd at 2.72", "height_over_the_clean_slab's_outermost_atom_A": 2.15, "most_displaced_atom_of_the_slab": "Pd, by 1.00 Å, with its neighbours 2 Pd at 2.67, 4 Pd at 2.68, 1 Pd at 2.71 Å", "adatom's_Bader_charge_e": 0.0, "adatom's_Hirshfeld_moment_muB": 0.0, "change_in_the_work_function_eV": -0.35, "atoms_around_the_adatom_A": "Pd 0.00 0.00 0.00; Pd 0.31 1.25 -2.26; Pd -0.93 -0.91 -2.25; Pd -2.13 1.22 -1.15; Pd 1.61 -0.94 -1.98; Pd 2.88 1.24 -2.15; Pd 0.37 -3.12 -2.15; Pd -0.92 3.39 -2.13; Pd -3.40 -0.91 -2.13"}, "other site 2": {"energy_over_the_lowest_site_eV": 0.204, "place": "an fcc hollow (above no atom of the second layer)", "nearest_neighbours_A": "1 Pd at 2.60, 2 Pd at 2.61", "height_over_the_clean_slab's_outermost_atom_A": 2.1, "most_displaced_atom_of_the_slab": "Pd, by 0.07 Å", "adatom's_Bader_charge_e": 0.03, "adatom's_Hirshfeld_moment_muB": 0.0, "change_in_the_work_function_eV": -0.4, "atoms_around_the_adatom_A": "Pd 0.00 0.00 0.00; Pd 1.27 -0.74 -2.15; Pd -0.01 1.47 -2.15; Pd -1.28 -0.74 -2.15; Pd 2.51 1.45 -2.03; Pd -0.01 -2.91 -2.03; Pd -2.52 1.45 -2.03"}, "rearranged structure": {"energy_over_the_lowest_site_eV": -0.361, "nearest_neighbours_A": "1 Pd at 2.57, 2 Pd at 2.72, 2 Pd at 2.79, 2 Pd at 2.91", "height_over_the_clean_slab's_outermost_atom_A": 1.54, "most_displaced_atom_of_the_slab": "Pd, by 1.56 Å, with its neighbours 1 Pd at 2.57, 2 Pd at 2.72, 2 Pd at 2.79, 2 Pd at 2.91 Å", "adatom's_Bader_charge_e": -0.05, "adatom's_Hirshfeld_moment_muB": 0.0, "change_in_the_work_function_eV": -0.29, "atoms_around_the_adatom_A": "Pd 0.00 0.00 0.00; Pd 1.46 0.84 -1.95; Pd -1.04 -2.04 -1.47; Pd -2.28 0.12 -1.47; Pd 1.45 -1.80 -1.55; Pd -0.83 2.16 -1.55; Pd 2.91 0.00 0.00; Pd 1.45 2.52 0.00; Cu -1.04 -0.60 -3.65; Cu 1.45 -0.66 -3.84; Cu 0.15 1.59 -3.84"}}, "in_the_other_searches": {"PBEsol": {"lowest site": {"nearest_neighbours_A": "2 Pd at 2.58, 1 Pd at 2.70, 1 Pd at 2.73", "size_of_the_adatom's_moment_muB": 0.0}, "saddle of the easiest hop": {"place": "an hcp hollow (above an atom of the second layer)", "nearest_neighbours_A": "2 Pd at 2.58, 1 Pd at 2.61", "size_of_the_adatom's_moment_muB": 0.0}}, "RPBE": {"lowest site": {"place": "an fcc hollow (above no atom of the second layer)", "nearest_neighbours_A": "3 Pd at 2.67", "size_of_the_adatom's_moment_muB": 0.0}, "saddle of the easiest hop": {"place": "a bridge", "nearest_neighbours_A": "2 Pd at 2.64, 1 Pd at 2.80, 1 Pd at 2.95", "size_of_the_adatom's_moment_muB": 0.0}}}, "clean_surface": {"work_function_eV": {"r²SCAN+rVV10": 5.15, "PBEsol": 5.27, "RPBE": 4.93}, "top_layer's_d_band_centre_from_the_Fermi_level_eV": {"r²SCAN+rVV10": {"Pd": -2.6}}}, "free_atom": {"moment_muB": {"r²SCAN+rVV10": 0.0, "PBEsol": 0.0, "RPBE": 0.0}}, "notes_on_the_results": {"doubts": ["The search met a structure in which the atom has gone beneath the surface, or displaced or reacted with its atoms, and which is 0.36 eV lower in r²SCAN+rVV10. So any barriers are those of a metastable adatom, and the barrier to that structure, which wasn't calculated, may be lower.", "The separate search in PBEsol and RPBE gave a lower barrier for hopping in the easiest direction. Its saddle isn't quite r²SCAN+rVV10's, so the difference may be a missed path's, and not the functional's."]}, "run_times": ["r²SCAN+rVV10 relaxation of a bulk metal in the DFT code (1 atoms): 8 s on 8 vCPUs (AMD EPYC).", "r²SCAN+rVV10 relaxation of a clean slab (64 atoms): 299 s on 16 vCPUs (AMD EPYC).", "search for sites and paths on the learned potential PET-MAD-S v1.6.0 (65 atoms): 577 s on 8 vCPUs (AMD EPYC).", "r²SCAN+rVV10 single points that steer the search in the DFT code, 13 runs (65 atoms): 67 to 361 s each on 16 vCPUs (AMD EPYC, AMD EPYC 9755, Intel Xeon, Intel Xeon 6975P-C, Intel Xeon Platinum 8488C).", "search for sites and paths on the learned potential PET-MAD-S v1.6.0, corrected to the DFT points so far, 6 runs (65 atoms): 195 to 2,020 s each on 8 vCPUs (AMD EPYC).", "search for sites and paths on the learned potential PET-MAD-S v1.6.0, corrected to the DFT points so far, 2 runs (65 atoms): 330 to 632 s each on 16 vCPUs (AMD EPYC, Intel Xeon).", "r²SCAN+rVV10 points that settle a minimum, and its search for lower states, in the DFT code, 4 runs (65 atoms): 338 to 1,149 s each on 16 vCPUs (AMD EPYC, Intel Xeon).", "r²SCAN+rVV10 points that settle a saddle, and its search for lower states, in the DFT code, 7 runs (65 atoms): 371 to 1,599 s each on 16 vCPUs (AMD EPYC, AMD EPYC 9755, Intel Xeon, Intel Xeon 6975P-C).", "r²SCAN+rVV10 single point of a clean slab, with the search for lower states, in the DFT code (64 atoms): 298 s on 16 vCPUs (AMD EPYC).", "r²SCAN+rVV10 states of a free atom in the DFT code (1 atoms): 108 s on 8 vCPUs (AMD EPYC).", "PBEsol relaxation of a bulk metal in the DFT code (1 atoms): 7 s on 8 vCPUs (AMD EPYC).", "PBEsol relaxation of a clean slab, 2 runs (64 atoms): 16 to 170 s each on 16 vCPUs (AMD EPYC).", "PBEsol single point of a clean slab, with the search for lower states, in the DFT code (64 atoms): 227 s on 16 vCPUs (AMD EPYC).", "PBEsol states of a free atom in the DFT code (1 atoms): 14 s on 8 vCPUs (AMD EPYC).", "PBEsol points that settle a minimum, and its search for lower states, in the DFT code, 5 runs (65 atoms): 168 to 773 s each on 16 vCPUs (AMD EPYC, AMD EPYC 9755, Intel Xeon, Intel Xeon 6975P-C).", "PBEsol points that settle a saddle, and its search for lower states, in the DFT code, 7 runs (65 atoms): 122 to 401 s each on 16 vCPUs (AMD EPYC, AMD EPYC 9755, Intel Xeon, Intel Xeon 6975P-C).", "search for sites and paths on the learned potential PET-OMAD-S v1.0.0, corrected to the DFT points so far, 4 runs (65 atoms): 100 to 356 s each on 8 vCPUs (AMD EPYC, Intel Xeon).", "PBEsol single points that steer the search in the DFT code (65 atoms): 152 s on 16 vCPUs (AMD EPYC 9755).", "RPBE relaxation of a bulk metal in the DFT code (1 atoms): 6 s on 8 vCPUs (AMD EPYC).", "RPBE relaxation of a clean slab, 2 runs (64 atoms): 19 to 164 s each on 16 vCPUs (AMD EPYC).", "RPBE single point of a clean slab, with the search for lower states, in the DFT code (64 atoms): 226 s on 16 vCPUs (AMD EPYC).", "RPBE states of a free atom in the DFT code (1 atoms): 18 s on 8 vCPUs (AMD EPYC).", "RPBE points that settle a minimum, and its search for lower states, in the DFT code, 4 runs (65 atoms): 212 to 578 s each on 16 vCPUs (AMD EPYC, Intel Xeon).", "RPBE points that settle a saddle, and its search for lower states, in the DFT code, 5 runs (65 atoms): 137 to 661 s each on 16 vCPUs (AMD EPYC, Intel Xeon, Intel Xeon 6975P-C).", "RPBE single points that steer the search in the DFT code (65 atoms): 106 s on 16 vCPUs (Intel Xeon)."]}